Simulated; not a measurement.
{"formula": "ZrRhSb", "space_group": "F-43m", "property": "point defect", "of": {"defect": "Sb vacancy"}, "method": {"name": "HSE06 supercell at one k-point, with the atoms held where r²SCAN left them after a search in PBEsol, and corrected for its size", "program": "VASP 6.6.1, with our DFT code for the band gap and the permittivities, and pydefect 0.10.1 for the correction"}, "notes": ["Each charge's spin was chosen at a k-point that splits degenerate levels, and in PBEsol unless another came close there, so a higher one may be the true one.", "The remaining notes are on the crystal's structure and ground state.", "The gap in r²SCAN is typically 20 to 30% too narrow, by our tests."], "caution": "Some of these results are doubtful; see the notes after them.", "structure": {"cell": {"a": 6.296}, "sites": [["Zr", "4a", 0, 0, 0], ["Rh", "4c", 0.25, 0.25, 0.25], ["Sb", "4b", 0.5, 0.5, 0.5]], "relaxed_in": "r²SCAN", "starting_structure": "a calculated one from the Materials Project"}, "values": {"host_band_gap_eV": 1.54, "stable_charges": [1, 0, -1, -2, -3], "transition_levels": [{"charges": "+1/0", "above_valence_band_eV": 0.7, "below_conduction_band_eV": 0.84}, {"charges": "0/-1", "above_valence_band_eV": 0.82, "below_conduction_band_eV": 0.71}, {"charges": "-1/-2", "above_valence_band_eV": 0.98, "below_conduction_band_eV": 0.56}, {"charges": "-2/-3", "above_valence_band_eV": 1.36, "below_conduction_band_eV": 0.18}]}, "ground_state": {"method": "r²SCAN", "program": "our DFT code", "energy_above_hull_meV_per_atom": 0, "magnetic_order": "none"}, "notes_on_the_results": {"notes": ["Charges from +3 to −3 were calculated, in a supercell of 48 atoms whose images lie 10.9 Å apart. There, at one mean-value k-point, away from Γ, VASP relaxed 17 defect structures with PBEsol, and then, with r²SCAN, the best at each charge that the defect held. A relaxation stops, often at its first step in the second functional, once it is predicted to gain under 4 meV more in the first or 8 meV in the second, and that gain is counted. One that runs out of steps may have up to 50 meV left. The size correction (after Kumagai and Oba) uses a static permittivity of 22.", "VASP then ran HSE06 on six of the defect's structures and on the perfect cell, with the atoms held. Those are the states that were stable in r²SCAN or might become so, and the hybrid hasn't tested any other charge. The valence-band top is the perfect cell's highest level, moved by r²SCAN's step from its k-point to the true top, and the gap of 1.5 eV is HSE06's by our DFT code. These values leave out spin–orbit coupling, which narrows the ground state's gap by 0.05 eV.", "As the Fermi level rises through the gap, the defect's charge goes from +1 to 0, then −1, then −2, then −3. (+1/0) lies 0.70 eV above the valence-band top and 0.84 eV below the conduction-band bottom. (0/−1) lies 0.82 eV above the valence-band top and 0.71 eV below the conduction-band bottom. (−1/−2) lies 0.98 eV above the valence-band top and 0.56 eV below the conduction-band bottom. (−2/−3) lies 1.36 eV above the valence-band top and 0.18 eV below the conduction-band bottom.", "Counting from the valence-band top, the study from r²SCAN's energies, in the same gap, has (+1/0) at 0.65 eV; (0/−1) at 0.81 eV; (−1/−2) at 0.97 eV; (−2/−3) at 1.31 eV.", "At a charge of +1, its 4 nearest Rh (at first 2.73 Å away) move about 0.05 Å outwards, and its 6 nearest Zr (at first 3.15 Å away) move by under 0.05 Å on average. At a charge of 0, with one unpaired electron and 75% of the atoms' spin on six Zr, its 4 nearest Rh (at first 2.73 Å away) move about 0.05 Å outwards, and its 6 nearest Zr (at first 3.15 Å away) move by under 0.05 Å on average. At a charge of −1, with two unpaired electrons and 69% of the atoms' spin on five Zr, its 4 nearest Rh (at first 2.73 Å away) move about 0.05 Å outwards, and its 6 nearest Zr (at first 3.15 Å away) move about 0.05 Å inwards. At a charge of −2, with three unpaired electrons and 74% of the atoms' spin on six Zr, its 4 nearest Rh (at first 2.73 Å away) move about 0.1 Å outwards, and its 6 nearest Zr (at first 3.15 Å away) move about 0.05 Å inwards. At a charge of −3, with two unpaired electrons and 73% of the atoms' spin on six Zr, its 4 nearest Rh (at first 2.73 Å away) move about 0.1 Å outwards, and its 6 nearest Zr (at first 3.15 Å away) move about 0.1 Å inwards.", "That near the conduction-band bottom, and at so high a charge, (−2/−3) may not lie in the gap at all, given the error of the correction for the cell's size.", "In r²SCAN another spin lay about as low at a charge of −1. The hybrid wasn't run with that spin, so such a charge may be more stable than it seems here.", "The charges 0 and −1 are stable by 0.08 eV at most, which is within this method's error, so they may not all be stable."], "on_the_method": {"known_error": "This sort of defect wasn't checked systematically, but donors' levels deeper than 0.1 eV were 0.3 eV from measured ones on average, and anion vacancies' 0.5 eV."}}, "run_times": {"this_property": ["Our DFT code, r²SCAN single point (3 atoms, 5×5×5 k-mesh): 5 s on 4 vCPUs (Intel Xeon).", "Our DFT code, HSE06 single point with band energies (3 atoms, 6×6×6 k-mesh, bands at 3 k-points): 20 s on 16 vCPUs (Intel Xeon).", "Our DFT code, r²SCAN single point with band energies (3 atoms, 7×7×7 k-mesh, bands at 4 k-points): 7 s on 4 vCPUs (Intel Xeon).", "Our DFT code, r²SCAN DFPT Γ-point phonons, permittivity and Born charges with their ground state (3 atoms, 6×6×6 k-mesh, further k-points of its own for the field's response): 19 s on 4 vCPUs (AMD EPYC).", "pydefect, finite-size charge corrections, 27 runs: 2 to 3 s each on 4 vCPUs, summing to 68 s.", "Its runs, timed or not, include those on the perfect crystal, and the semilocal search for the defect's structures."]}}